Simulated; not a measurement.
{"formula": "LaSnTe", "space_group": "P4/nmm", "property": "Mössbauer parameters", "of": {"nucleus": "119Sn"}, "method": {"name": "r²SCAN+rVV10", "program": "dft", "known_error": "In our tests its isomer shifts missed 27 measured ones by 0.12 mm/s on average, and its splittings were typically a quarter off, and too large for tin(II)."}, "notes": ["The parameters are for atoms at rest. Velocities are for the γ ray of 23.87 keV. The splitting has the sign of eQVzz, for the excited level's tabulated quadrupole moment Q of −132 mb (Stone, IAEA, INDC(NDS)-0833, 2021).", "The isomer shift is against CaSnO₃ or SnO₂, from the density at the nucleus by a straight line that is fitted to the measured shifts of 27 sites. How well it ranks similar crystals hasn't been tested.", "Spin–orbit coupling is left out, which can move the gradients at and beside Sn and Te. In our tests it moved some heavy elements' by next to nothing, and Bi's in Bi₂Se₃ by over half."], "structure": {"origin_choice": 2, "cell": {"a": 4.37, "c": 9.866}, "sites": [["La", "2c", 0.25, 0.25, 0.2841], ["Sn", "2a", 0.75, 0.25, 0], ["Te", "2c", 0.25, 0.25, 0.6266]], "relaxed_in": "r²SCAN+rVV10", "starting_structure": "a calculated one from the Alexandria database"}, "values": {"sites": {"Sn": {"isomer_shift_mm_per_s": 2.22, "quadrupole_splitting_mm_per_s": 2.03, "Vzz_1e21_V_per_m2": -24.5, "asymmetry": 0, "Vzz_axis": "along c"}}}, "ground_state": {"method": "r²SCAN+rVV10", "program": "dft", "energy_above_hull_meV_per_atom": 49, "magnetic_order": "none"}, "notes_on_the_results": {"notes": ["By Löwdin's projections, Sn's valence shell holds 1.48 s and 2.66 p electrons, of which the p orbital along the axis of Vzz holds 1.11 electrons, and the two across it 0.78 each on average. These counts move charge from anions to cations, so they compare only between sites with like neighbours, and to about 0.03 electron. In our tests such counts followed large changes of a gradient, but not always those of about 10%. In a few test crystals an s electron was worth about +3.6 mm/s of shift, and a p electron −0.4."]}, "run_times": {"this_property": ["r²SCAN+rVV10 single point with electric field gradients (6 atoms, 2,028 k-points): 13 s on 16 vCPUs (AMD EPYC).", "r²SCAN+rVV10 single point with electric field gradients (6 atoms, 968 k-points): 23 s on 4 vCPUs (AMD EPYC).", "r²SCAN+rVV10 single point (6 atoms, 486 k-points): 27 s on 4 vCPUs (AMD EPYC).", "Together these used 6.8 vCPU-minutes."]}}